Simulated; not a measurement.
{"formula": "Au6Zn5Ga", "space_group": "Cmmm", "property": "plasma frequency and Fermi velocity", "method": {"name": "r²SCAN", "program": "The DFT code and BoltzTraP2 26.3.1", "known_error": "In our tests on 28 metals, its plasma frequencies missed the measured ones by 13% in the median and were mostly too high, most of all in the magnets Fe and FeSn, at 1.7 and 2.6 times the measured."}, "notes": ["BoltzTraP2 interpolated the bands from 6309 irreducible k-points. The sums over the Fermi surface are at 300 K, without spin–orbit coupling. The plasma frequency is Drude's, unscreened. All electrons are taken to have one mean free path λ, which isn't calculated. Correlations that make electrons heavier are left out."], "values": {"plasma_frequency_eV": 8.37, "rms_fermi_velocity_1e5_m_per_s": 13.8, "resistivity_times_mean_free_path_1e-16_ohm_m2": 9.94, "lowest_plasma_frequency_eV": 8.22, "highest_plasma_frequency_eV": 8.64, "resistivity_times_mean_free_path_along_best_axis_1e-16_ohm_m2": 9.28, "resistivity_times_mean_free_path_along_worst_axis_1e-16_ohm_m2": 10.3}, "structure": {"cell": {"a": 4.422, "b": 13.302, "c": 6.438}, "sites": [["Au", "4k", 0, 0, 0.2509], ["Au", "8n", 0, 0.333, 0.2472], ["Zn", "2b", 0.5, 0, 0], ["Zn", "4i", 0, 0.1659, 0], ["Zn", "4j", 0, 0.1701, 0.5], ["Ga", "2c", 0.5, 0, 0.5]], "relaxed_in": "r²SCAN", "starting_structure": "a calculated one from the Alexandria database"}, "ground_state": {"method": "r²SCAN", "program": "dft", "energy_above_hull_meV_per_atom": 44, "magnetic_order": "none"}, "notes_on_the_results": {"notes": ["The plasma frequency is 8.64 eV along a, 8.24 along b and 8.22 along c, with a root mean square of 8.37. On their own k-mesh, these sums have 0.22 states per eV and atom at the Fermi level.", "The resistivity times λ is 9.28 × 10⁻¹⁶ Ω m² along a, 10.3 along c and 10.3 along b, with a harmonic mean of 9.94.", "The remaining notes are on the crystal's structure and ground state.", "The crystal's relaxation began in space group C2/m with 12 atoms in the primitive cell, and ended within 0.03 Å of the higher symmetry of space group Cmmm."]}, "run_times": {"this_property": ["r²SCAN single point with band energies, 21 runs (12 atoms, 216 k-points): from 18 s (bands at 124 k-points) to 52 s (bands at 701 k-points) on 16 vCPUs (Intel Xeon), summing to 12 min.", "BoltzTraP2, band interpolation and Boltzmann transport, 4 runs (12 atoms): from 12 s (8 bands, 318 irreducible k-points) to 35 s (9 bands, 2,213 irreducible k-points) on 4 vCPUs (AMD EPYC), summing to 76 s.", "BoltzTraP2, band interpolation and Boltzmann transport (12 atoms, 9 bands, 6,309 irreducible k-points): 3.6 min on 32 vCPUs (AMD EPYC).", "Together these used 5.2 vCPU-hours."]}}